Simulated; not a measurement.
{"formula": "C4H4ClN3", "space_group": "Cmce", "property": "relaxed structure and formation energy", "method": {"name": "r²SCAN+rVV10", "program": "dft", "known_error": "On molecular and organic crystals with hydrogen in our tests, none with a Hubbard U, it put 14 formation energies 0.1 eV per atom below their measured enthalpies, and made volumes 5% too small, on average. Its competing phases and elements may have used any of our builds. Put on one zero, their energies agreed within 0.13 meV per atom in nine of ten, but about one magnetic run in fifty ended in another state."}, "notes": ["The hull is built from a list of measured and predicted phases of these elements, in the same method. Most of those were relaxed by a learned potential and then loosely by DFT, which in a few left the potential's cell as it was.", "The formation energy leaves out zero-point energy, which matters with so much hydrogen, and in our tests those of compounds rich in N–H bonds lay 0.06 to 0.19 eV per atom below their measured enthalpies.", "The cohesive energy is relative to free atoms, and not to free molecules.", "An organic compound can lie far above the hull and still keep, since its bonds change only over high barriers.", "The groups are judged by their atoms' distances, and leave out bonds to metals.", "A label such as C1 counts that element's sites, in the structure's order.", "The formation energy is relative to graphite, H₂ molecules, N₂ molecules and Cl₂ molecules.", "In a crystal of molecules, the gap in r²SCAN+rVV10 was typically 35 to 45% narrower than by G₀W₀ in our tests."], "values": {"formation_energy_eV_per_atom": -0.097, "energy_above_hull_meV_per_atom": 263, "cohesive_energy_eV_per_atom": 4.75, "band_gap_eV": 2.55, "gap_is_direct": true, "least_direct_gap_eV": 2.55, "density_g_per_cm3": 1.73, "volume_Å3_per_atom": 10.35, "magnetic_order": "none", "covalent_groups_of_non_metals_per_formula_unit": {"C4H4ClN3": 1}, "dimensions_of_bonding": 0, "is_polar": false, "nearest_neighbours_Å": {"H–N": 1.02, "C–H": 1.09, "C–N": 1.33, "C–C": 1.39, "C–Cl": 1.73}, "neighbours": {"C1": "2 C at 1.39 Å (118° apart) and 1 Cl at 1.73 Å", "C2": "3 N (1 at 1.34 and 2 at 1.35 Å)", "C3": "1 H at 1.09 Å, 1 N at 1.33 Å and 1 C at 1.39 Å (N–C–C 122°)", "H1": "1 N at 1.02 Å, facing 1 N at 1.99 Å (N–H···N 176°)", "H2": "1 C at 1.09 Å", "N1": "2 H at 1.02 Å (117° apart) and 1 C at 1.34 Å", "N2": "2 C at 1.33 and 1.35 Å (117° apart)", "Cl": "1 C at 1.73 Å"}, "lowest_mixture_of_other_formulas": [{"formula": "NH4Cl", "space_group": "P-43m", "share_of_atoms": 0.5, "formation_energy_eV_per_atom": -0.706, "structure_is_from": "the Materials Project"}, {"formula": "C", "share_of_atoms": 0.333}, {"formula": "N2", "space_group": "P4_2/mnm", "share_of_atoms": 0.167, "formation_energy_eV_per_atom": -0.047, "structure_is_from": "the Materials Project"}], "energy_above_that_mixture_meV_per_atom": 263}, "measured": ["The calculation began from the structure of COD 2223795 (doi:10.1107/S1600536809043645).", "Measured: volume 11.19 Å³/atom (293 K, diffraction)."], "structure": {"cell": {"a": 7.454, "b": 8.024, "c": 16.617}, "sites": [["C", "8f", 0, 0.0835, 0.1602], ["C", "8f", 0, 0.1737, 0.9421], ["C", "16g", 0.1593, 0.015, 0.1323], ["H", "16g", 0.1172, 0.1631, 0.5194], ["H", "16g", 0.2119, 0.0652, 0.3489], ["N", "8f", 0, 0.1938, 0.4911], ["N", "16g", 0.1607, 0.1125, 0.9184], ["Cl", "8f", 0, 0.252, 0.225]], "relaxed_in": "r²SCAN+rVV10", "before_relaxation": {"source": "a measured one from the Crystallography Open Database", "space_group": "Cmce", "cell": {"a": 7.638, "b": 8.224, "c": 17.1}, "sites": [["C", "8f", 0, 0.0674, 0.1598], ["C", "8f", 0, 0.1761, 0.9428], ["C", "16g", 0.1542, 0.0027, 0.1318], ["H", "16g", 0.1021, 0.1566, 0.5099], ["H", "16g", 0.2402, 0.0457, 0.3507], ["N", "8f", 0, 0.1986, 0.4931], ["N", "16g", 0.1571, 0.1185, 0.9192], ["Cl", "8f", 0, 0.2273, 0.2256]]}}, "notes_on_the_results": {"notes": ["DFT reaches this structure both by itself and after a learned potential has taken the relaxation's first steps. No distortion of lower symmetry was looked for, except any that an order of spins or orbitals brings, so the crystal may be unstable against one.", "Its volume ends 7% smaller than in the measured structure from which it began. The calculation leaves out thermal and zero-point expansion.", "The strongest bonds, judged by their lengths, form separate C₄H₄N₃Cl groups, and the shortest contact between those is H–N at 1.99 Å. Between atoms other than H it is N–N at 3.01 Å.", "Another structure of this formula, a measured one (COD 2233704) in space group P2_1/c, made of separate C₄H₄N₃Cl molecules whose atoms are bonded differently, lies 16 meV per atom below the crystal. That structure has a formation energy of −0.114 eV per atom and 11.1 Å³ per atom, and is listed with 48 atoms in its primitive cell. On its own mesh of k-points, that structure's gap is 3.8 eV in r²SCAN+rVV10.", "The relaxed crystal is itself among the listed phases, and the Materials Project or the COD lists a sample in its space group.", "No moments survive from a start with parallel spins.", "The band gap is direct, at the zone-boundary point k = (0, 1, 0). The valence bands are as high at a point near k = (0.7, 0, 0), to within 0.01 eV. Here k is in the reciprocal axes of the conventional cell."]}, "run_times": {"relaxation_and_ground_state": ["The learned potential PET-MAD, first guess at the structure, which DFT may not use (48 atoms): 33 s on 4 vCPUs (AMD EPYC).", "r²SCAN+rVV10 single point, 2 runs (48 atoms, 16 k-points, spin-polarised): 5 to 18 s each on 16 vCPUs.", "r²SCAN+rVV10 relaxation, 4 runs (48 atoms): from 12 s (16 k-points, 8 steps) to 20 s (16 k-points, 9 steps) on 16 vCPUs (Intel Xeon), summing to 64 s.", "r²SCAN+rVV10 single point with band energies, 2 runs (48 atoms, 18 k-points): 10 s (bands at 12 k-points) and 14 s (bands at 39 k-points) on 16 vCPUs (Intel Xeon).", "Together these used 32 vCPU-minutes."]}}